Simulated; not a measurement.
{"material": "amorphous SiO₂/largely crystalline HfO₂ with an oxide layer of 75% Sc and 25% Ge", "family": "dipole layers between amorphous silica and largely crystalline hafnia", "design": {"dopant": "Ge", "codopant": "Sc", "share": 75}, "added_cations_1e14_per_cm2": {"Ge": 1.81, "Sc": 5.44}, "method": "Learned potentials made this structure. NEP89 quenched the two films, and PET-MAD relaxed them, and then, with every mass set to 25 u, melted the middle of the stack at 5000 K, held it at 3200 K for 4.5 ps, cooled it to 1400 K in 9 ps and then to 100 K, and relaxed it. r²SCAN at 500 eV (PAW, Γ point, dipole correction) then relaxed it for up to 12 steps, towards 0.12 eV/Å. Atoms tagged 0 stayed where the potentials put them, and those tagged 2 moved as one body. The undoped stacks' and crystalline oxides' values were calculated beforehand in the DFT code, with the same PAW files. A threshold shift is the vacuum step of a blank, which is the same stack with a layer of HfO₂, less this stack's.", "check_against_measurements": "This method missed its check: for six elements, differences between mean shifts were 0.32 V off, where 0.25 was allowed and predicting no change gives 0.44. That supports a large change's direction, and not its size. The other quantities are unchecked. No measured shift was compared for Ge. Measured with Sc alone, in other stacks: −0.05 V for a whole film of its oxide, with fixed charge taken out (Adachi et al., ECS Transactions 11(4), 157, 2007).", "limits": "There is no silicon channel, gate metal or fixed charge, and the layer was put at the interface by hand. The potentials have no explicit long-range electrostatics. PET-MAD's energies favour large dipoles more than r²SCAN's do, so it probably exaggerates differences between layers. The slab's free faces can set its gap. The melt's height is fixed by an assumed volume for each oxide, which the added thickness mostly repeats.", "note": "This is one small glass. Its step scatters from glass to glass by 0.6 to 1.2 V, depending on the layer, so only the mean of many is a prediction. A state's shares are as the DFT code divides it among the atoms, and another division would give other shares.", "zero_of_the_shifts": "The blank only adds HfO₂ to HfO₂, which should shift nothing, yet its vacuum step lies 0.26 ± 0.05 V from that of the stack with no layer, for an unknown cause. So the zero of these shifts is unsure by about that much, and those from the blank were mostly more negative than the measured ones. This layer's mean shift is negative from the blank and positive from the stack with no layer, so the calculation doesn't show which way it moves a threshold.", "threshold_shift_of_all_cells_V": {"mean": -0.05, "standard_error": 0.074, "cells": 128, "mean_from_the_stack_with_no_layer": 0.215}, "r2SCAN": {"vacuum_step_hafnia_less_silica_eV": -1.949, "slab_gap_eV": 3.992, "highest_filled_state_shares": {"O": 0.94, "Si": 0.02, "Hf": 0.01, "Sc": 0.02, "Ge": 0.01}, "lowest_empty_state_shares": {"O": 0.38, "Si": 0.0, "Hf": 0.51, "Sc": 0.11, "Ge": 0.0}, "threshold_shift_V": 0.025, "largest_force_left_eV_per_angstrom": 0.079, "dopants": {"Ge": {"effective_coordination_number": 3.95, "oxygen_bond_angstrom": 1.755, "share_of_its_oxygens_on_Si": 0.38, "share_of_its_oxygens_on_Hf": 0.25}, "Sc": {"effective_coordination_number": 5.21, "oxygen_bond_angstrom": 2.084, "share_of_its_oxygens_on_Si": 0.3, "share_of_its_oxygens_on_Hf": 0.61}}, "Si_O_Si_bridges": 43, "oxygens_on_one_Si": 10, "O_O_bonds": 0}, "structure_from_the_learned_potentials": {"cell_angstrom": [10.5, 10.5, 29.0], "elements": "O O O O O Si O Si O O O O Si O Si O Si O Si O O O O Si O Si Si Si O Si O O O Si O Si Si O Si Si O O Si O O Si O Si O O O O O O O Si Si O O O O Si O O O O O O Si O O Si O O O O Hf O Hf Hf Hf Hf O O O O O O O Hf O O O O O O Hf O Hf Hf O O O O O O Hf O O O O Hf O Hf O O O Hf O Hf O O O O Hf O O O O O Hf Hf Hf O O Hf Hf O O Hf O Hf Hf Hf O O Sc O O Sc O O O Sc Ge O O O Sc O O Ge Sc Sc O", "tags": "111010001010100110011111111010010001111111010010001100111010000001000010112111222221212221211121221211112122112121212222221122122212111112112112111111111111111111111", "positions_angstrom": [[4.575, 1.486, 10.812], [2.444, 7.775, 10.144], [6.096, 5.503, 11.754], [7.817, 4.798, 8.191], [0.404, 3.785, 12.132], [1.522, 1.25, 6.441], [5.402, 3.393, 7.935], [4.64, 0.647, 6.572], [6.262, 3.577, 15.391], [2.52, 8.545, 5.621], [4.278, 4.605, 9.97], [1.077, 5.396, 6.921], [4.617, 0.31, 9.679], [9.558, 6.74, 8.153], [8.636, 4.002, 7.035], [9.326, 1.397, 9.801], [2.091, 6.585, 11.176], [3.071, 0.876, 6.327], [10.462, 2.067, 8.794], [1.073, 6.745, 12.402], [1.586, 5.37, 10.238], [7.645, 6.714, 10.007], [4.367, 1.455, 13.659], [0.43, 4.31, 10.586], [10.433, 1.087, 12.142], [0.426, 8.981, 15.885], [6.641, 9.579, 11.529], [1.106, 8.886, 6.338], [8.775, 6.805, 15.892], [4.436, 5.568, 5.94], [0.708, 10.421, 5.878], [0.838, 2.982, 9.79], [4.964, 9.688, 5.938], [10.241, 6.297, 6.733], [1.336, 2.779, 5.835], [5.365, 0.285, 14.169], [4.613, 4.968, 11.503], [8.113, 2.109, 12.437], [3.965, 2.093, 12.196], [8.954, 1.13, 11.424], [5.685, 6.174, 16.189], [9.517, 4.926, 10.141], [2.011, 4.146, 6.467], [8.131, 10.218, 11.395], [1.316, 8.785, 7.965], [4.153, 4.334, 8.419], [2.377, 1.978, 12.046], [5.995, 3.208, 6.41], [0.04, 7.7, 5.955], [4.352, 5.691, 7.56], [8.485, 6.41, 12.583], [0.509, 0.716, 18.004], [7.597, 3.036, 6.304], [9.241, 5.176, 6.066], [3.128, 10.162, 9.57], [0.906, 2.295, 12.612], [7.277, 6.62, 11.596], [9.753, 3.099, 7.776], [6.612, 8.038, 11.903], [5.626, 4.54, 5.545], [3.855, 8.33, 7.86], [4.02, 8.399, 6.23], [4.667, 7.1, 5.494], [5.421, 1.825, 5.806], [1.115, 1.322, 7.986], [5.786, 9.814, 10.178], [2.792, 3.655, 7.821], [5.012, 0.698, 8.156], [2.661, 8.774, 8.882], [3.067, 4.83, 5.426], [4.478, 3.61, 12.352], [8.626, 5.834, 9.121], [0.986, 2.384, 14.226], [5.783, 0.43, 19.91], [2.249, 2.143, 23.573], [3.459, 6.033, 11.981], [4.001, 9.54, 19.462], [5.693, 3.145, 19.814], [7.499, 8.541, 23.146], [2.247, 5.954, 22.051], [0.498, 8.542, 23.149], [0.499, 3.29, 23.148], [7.499, 7.068, 21.758], [7.407, 0.344, 17.795], [0.498, 9.792, 21.564], [1.814, 9.907, 15.743], [0.499, 1.819, 21.759], [5.75, 7.396, 23.572], [0.499, 4.542, 21.566], [5.713, 6.949, 18.156], [9.246, 9.835, 23.52], [2.138, 8.462, 19.499], [2.315, 5.726, 19.907], [9.488, 9.755, 15.949], [9.248, 2.143, 23.572], [8.981, 2.047, 15.927], [3.999, 8.541, 23.15], [7.498, 1.818, 21.758], [5.737, 1.75, 18.373], [5.748, 5.954, 22.05], [1.502, 3.028, 16.823], [9.574, 3.213, 19.05], [5.806, 8.405, 19.742], [9.159, 0.446, 19.836], [2.248, 7.394, 23.575], [3.894, 5.582, 17.901], [5.747, 0.705, 22.048], [9.248, 7.394, 23.574], [5.748, 5.662, 19.82], [0.552, 8.377, 17.46], [3.996, 4.54, 21.567], [0.442, 9.679, 19.392], [7.498, 9.792, 21.562], [2.286, 7.037, 18.032], [3.996, 9.791, 21.565], [4.019, 0.496, 18.0], [2.246, 9.836, 23.523], [2.248, 0.706, 22.049], [0.499, 7.069, 21.759], [9.248, 0.706, 22.047], [5.748, 2.145, 23.573], [5.748, 4.586, 23.525], [4.707, 9.801, 15.317], [9.255, 5.608, 19.942], [7.498, 3.29, 23.149], [3.998, 1.818, 21.759], [4.217, 3.006, 17.7], [3.998, 7.067, 21.762], [7.496, 4.541, 21.565], [2.245, 4.585, 23.525], [7.582, 4.295, 19.464], [9.249, 5.955, 22.05], [7.517, 9.486, 19.448], [2.253, 0.454, 19.892], [7.583, 5.629, 17.973], [2.333, 1.697, 18.115], [3.981, 4.313, 19.472], [9.248, 4.584, 23.522], [3.184, 8.235, 13.627], [9.126, 1.655, 17.825], [5.749, 9.836, 23.522], [0.532, 4.544, 19.47], [7.832, 2.642, 14.423], [3.998, 3.29, 23.15], [7.264, 8.293, 17.633], [7.379, 2.874, 17.996], [4.582, 4.448, 16.127], [4.099, 8.172, 17.966], [0.719, 5.217, 14.89], [7.458, 5.296, 15.921], [0.461, 7.873, 14.725], [2.2, 3.18, 19.466], [5.842, 10.16, 12.791], [2.234, 6.524, 14.064], [3.179, 8.889, 15.196], [3.104, 4.454, 14.848], [8.584, 4.45, 14.491], [2.762, 7.323, 16.025], [9.278, 6.969, 17.883], [0.561, 5.833, 17.949], [6.733, 0.717, 14.957], [1.508, 3.718, 15.229], [7.588, 9.65, 16.118], [9.702, 6.28, 14.093], [9.276, 8.423, 19.391]]}, "structure_after_r2SCAN": {"cell_angstrom": [10.5, 10.5, 29.0], "elements": "O O O O O Si O Si O O O O Si O Si O Si O Si O O O O Si O Si Si Si O Si O O O Si O Si Si O Si Si O O Si O O Si O Si O O O O O O O Si Si O O O O Si O O O O O O Si O O Si O O O O Hf O Hf Hf Hf Hf O O O O O O O Hf O O O O O O Hf O Hf Hf O O O O O O Hf O O O O Hf O Hf O O O Hf O Hf O O O O Hf O O O O O Hf Hf Hf O O Hf Hf O O Hf O Hf Hf Hf O O Sc O O Sc O O O Sc Ge O O O Sc O O Ge Sc Sc O", "tags": "111010001010100110011111111010010001111111010010001100111010000001000010112111222221212221211121221211112122112121212222221122122212111112112112111111111111111111111", "positions_angstrom": [[4.576, 1.541, 10.767], [2.467, 7.765, 10.114], [6.094, 5.583, 11.772], [7.817, 4.798, 8.191], [0.429, 3.852, 12.125], [1.522, 1.25, 6.441], [5.402, 3.393, 7.935], [4.64, 0.647, 6.572], [6.446, 3.89, 15.18], [2.52, 8.545, 5.621], [4.293, 4.635, 9.964], [1.077, 5.396, 6.921], [4.633, 0.337, 9.672], [9.558, 6.74, 8.153], [8.636, 4.002, 7.035], [9.372, 1.362, 9.796], [2.091, 6.578, 11.105], [3.071, 0.876, 6.327], [10.462, 2.067, 8.794], [1.071, 6.797, 12.313], [1.58, 5.371, 10.178], [7.621, 6.735, 9.964], [4.362, 1.484, 13.594], [0.424, 4.325, 10.566], [10.464, 1.172, 12.214], [0.675, 9.246, 15.616], [6.733, 9.669, 11.477], [1.106, 8.886, 6.338], [8.992, 7.14, 15.589], [4.436, 5.568, 5.94], [0.708, 10.421, 5.878], [0.821, 2.993, 9.788], [4.964, 9.688, 5.938], [10.241, 6.297, 6.733], [1.336, 2.779, 5.835], [5.516, 0.475, 14.09], [4.633, 5.004, 11.488], [8.137, 2.2, 12.292], [3.974, 2.146, 12.142], [9.024, 1.151, 11.414], [5.879, 6.523, 15.881], [9.502, 4.953, 10.172], [2.011, 4.146, 6.467], [8.274, 10.192, 11.411], [1.316, 8.785, 7.965], [4.153, 4.334, 8.419], [2.391, 2.058, 11.973], [5.995, 3.208, 6.41], [0.04, 7.7, 5.955], [4.352, 5.691, 7.56], [8.454, 6.682, 12.524], [0.791, 0.976, 17.702], [7.597, 3.036, 6.304], [9.241, 5.176, 6.066], [3.162, 10.14, 9.601], [0.964, 2.382, 12.627], [7.227, 6.74, 11.541], [9.753, 3.099, 7.776], [6.489, 8.132, 11.796], [5.626, 4.54, 5.545], [3.855, 8.33, 7.86], [4.02, 8.399, 6.23], [4.667, 7.1, 5.494], [5.421, 1.825, 5.806], [1.115, 1.322, 7.986], [5.895, 9.952, 10.136], [2.792, 3.655, 7.821], [5.012, 0.698, 8.156], [2.661, 8.774, 8.882], [3.067, 4.83, 5.426], [4.529, 3.647, 12.334], [8.626, 5.834, 9.121], [1.178, 2.555, 14.222], [6.055, 0.741, 19.573], [2.52, 2.444, 23.246], [3.44, 6.038, 11.945], [4.27, 9.841, 19.141], [5.953, 3.436, 19.465], [7.77, 8.841, 22.818], [2.518, 6.255, 21.723], [0.77, 8.842, 22.821], [0.77, 3.591, 22.821], [7.77, 7.368, 21.43], [7.709, 0.617, 17.506], [0.769, 10.093, 21.236], [2.082, 10.128, 15.454], [0.77, 2.12, 21.431], [6.021, 7.696, 23.245], [0.77, 4.843, 21.238], [5.96, 7.246, 17.855], [9.518, 10.135, 23.192], [2.398, 8.771, 19.229], [2.57, 6.023, 19.586], [9.753, 10.038, 15.661], [9.519, 2.444, 23.244], [9.187, 2.274, 15.639], [4.27, 8.841, 22.822], [7.769, 2.118, 21.43], [6.001, 2.045, 18.021], [6.019, 6.255, 21.723], [1.527, 3.418, 16.798], [9.805, 3.492, 18.803], [6.06, 8.708, 19.436], [9.433, 0.737, 19.523], [2.519, 7.694, 23.247], [4.166, 5.872, 17.628], [6.018, 1.006, 21.72], [9.519, 7.694, 23.246], [6.02, 5.964, 19.515], [0.807, 8.662, 17.193], [4.267, 4.841, 21.24], [0.692, 9.949, 19.077], [7.769, 10.092, 21.235], [2.529, 7.316, 17.798], [4.268, 10.091, 21.237], [4.274, 0.787, 17.68], [2.517, 10.136, 23.195], [2.519, 1.006, 21.721], [0.77, 7.369, 21.432], [9.52, 1.006, 21.72], [6.019, 2.445, 23.245], [6.019, 4.887, 23.197], [4.959, 9.873, 15.164], [9.52, 5.905, 19.598], [7.769, 3.59, 22.821], [4.27, 2.119, 21.432], [4.415, 3.289, 17.396], [4.269, 7.367, 21.434], [7.767, 4.842, 21.238], [2.516, 4.886, 23.198], [7.86, 4.583, 19.13], [9.52, 6.255, 21.722], [7.776, 9.78, 19.139], [2.529, 0.762, 19.582], [7.814, 5.892, 17.617], [2.592, 1.985, 17.881], [4.25, 4.59, 19.173], [9.519, 4.884, 23.194], [3.381, 8.372, 13.371], [9.412, 1.936, 17.541], [6.02, 10.136, 23.194], [0.804, 4.79, 19.119], [7.975, 2.907, 14.228], [4.27, 3.59, 22.822], [7.526, 8.573, 17.346], [7.664, 3.135, 17.703], [4.78, 4.776, 15.874], [4.334, 8.453, 17.685], [0.824, 5.462, 14.77], [7.642, 5.674, 15.543], [0.714, 8.11, 14.487], [2.49, 3.457, 19.25], [6.066, 10.371, 12.74], [2.391, 6.699, 13.933], [3.406, 9.054, 14.932], [3.2, 4.674, 14.724], [8.784, 4.676, 14.224], [2.996, 7.514, 15.791], [9.517, 7.235, 17.588], [0.808, 6.13, 17.652], [6.816, 1.038, 14.891], [1.6, 3.979, 15.145], [7.855, 9.915, 15.852], [9.923, 6.549, 13.804], [9.528, 8.712, 19.085]]}, "run_times": ["melt and quench of 2 cells with the learned potential PET-MAD, 64 runs (165 atoms): 1,991 to 5,880 s each on 4 vCPUs (AMD EPYC, Intel Xeon).", "r²SCAN relaxation, 128 runs (165 atoms): 129 to 1,307 s each on 16 vCPUs (AMD EPYC, Intel Xeon).", "HSE06 single point, 4 runs (165 atoms): 437 to 1,139 s each on 16 vCPUs (AMD EPYC, Intel Xeon)."]}